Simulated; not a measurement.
{"formula": "BaHI3O9", "space_group": "P2_1/c", "property": "point defect", "of": {"defect": "interstitial O"}, "method": {"name": "r²SCAN supercell at one k-point, searched from several starting structures in PBEsol, corrected for its size, and set against HSE06's band edges", "program": "VASP 6.6.1, with our DFT code for the band edges and the permittivity, and pydefect 0.10.1 for the correction"}, "notes": ["Charges from 0 to −2 were calculated, in a supercell of 112 atoms whose images lie 11.2 Å apart. There, at one mean-value k-point, away from Γ, VASP relaxed eight defect structures with PBEsol, and then, with r²SCAN, the best at each charge that the defect held. A relaxation stops, often at its first step in the second functional, once it is predicted to gain under 4 meV more in the first or 8 meV in the second, and that gain is counted. One that runs out of steps may have up to 50 meV left. The size correction (after Kumagai and Oba) uses a static permittivity of 9.0 to 11.4 by axis.", "The band edges are HSE06's, by our DFT code, 4.7 eV apart. Aligned by the mean electrostatic potential, HSE06's valence-band top lies 0.58 eV below r²SCAN's, and its conduction-band bottom 0.32 eV above r²SCAN's, whose gap is 3.84 eV with the supercell's settings. These values leave out spin–orbit coupling, which narrows the ground state's gap by 0.11 eV. Unless it is said below, a deep level stays put while those edges move, so its depth changes by that edge's shift.", "Each charge's spin was chosen at a k-point that splits degenerate levels, and in PBEsol unless another came close there, so a higher one may be the true one. Only its likeliest places were calculated, so a lower one may have been missed. Only the nearest neighbours are listed, so longer bonds may be left out.", "The remaining notes are on the crystal's structure and ground state.", "The gap in r²SCAN is typically 20 to 30% too narrow, by our tests.", "With spin–orbit coupling a gap in r²SCAN is usually too narrow, so it needn't be nearer the real one than the gap without."], "caution": "Some of these results are doubtful; see the notes after them.", "structure": {"cell": {"a": 7.793, "b": 8.038, "c": 13.849, "beta": 92.76}, "sites": [["Ba", "4e", 0.1513, 0.2041, 0.001], ["H", "4e", 0.2817, 0.6635, 0.6759], ["I", "4e", 0.0299, 0.5095, 0.2318], ["I", "4e", 0.3219, 0.6696, 0.9667], ["I", "4e", 0.4335, 0.2054, 0.2715], ["O", "4e", 0.0071, 0.1889, 0.6701], ["O", "4e", 0.0527, 0.5469, 0.6526], ["O", "4e", 0.1623, 0.1031, 0.3287], ["O", "4e", 0.1804, 0.5526, 0.0415], ["O", "4e", 0.2329, 0.6277, 0.4874], ["O", "4e", 0.3375, 0.7019, 0.7367], ["O", "4e", 0.3378, 0.1005, 0.8045], ["O", "4e", 0.4031, 0.2152, 0.1421], ["O", "4e", 0.485, 0.1758, 0.4524]], "relaxed_in": "r²SCAN", "starting_structure": "a measured one from the Crystallography Open Database"}, "values": {"stable_charges": null, "transition_levels": null, "formation_energy_with_fermi_level_at_valence_band_top_eV": null, "formation_energy_with_fermi_level_in_mid_gap_eV": null}, "ground_state": {"method": "r²SCAN", "program": "our DFT code", "energy_above_hull_meV_per_atom": 0, "magnetic_order": "none"}, "notes_on_the_results": {"notes": ["The defect's levels aren't settled, since at a charge of −2 a run didn't finish or didn't settle.", "The study goes on without counting those runs of the defect, so none of the numbers below is settled. That leaves no calculated state at a charge of −2, though one there may be stable. It may lie far lower, so any formation energy below may be far too high, and any charge beyond those that were calculated is a guess. As the Fermi level rises through the gap, the defect's charge goes from 0 to −1. (0/−1) lies 3.82 eV above the valence-band top and 0.91 eV below the conduction-band bottom.", "At a charge of −1, with one unpaired electron and 69% of the atoms' spin on one I and one O, it has 1 O at 1.43 Å, and one H atom has moved 0.9 Å towards it. At a charge of 0, it has 1 O at 1.43 Å, and one H atom has moved 0.9 Å towards it.", "Formation energy, not settled: 1.57 eV with the Fermi level in mid-gap (1.57 eV at the valence-band top and 0.66 eV at the conduction-band bottom), with a chemical potential, counted from the element at 0 K, of 0.00 eV for O, in equilibrium with solid H₂O from the Materials Project and solid Ba(IO₃)₂ from the Materials Project. By these energies the crystal can't form from H₂, I₂ and O₂ at 1000 K and 1 bar (−0.71 eV for H, −1.06 eV for I and −1.10 eV for O), so the growth that needs the least of those gases is taken, whether or not it is the best.", "At a charge of −1 the defect can capture a hole from the valence-band top, which frees 3.82 eV. Its luminescence isn't settled, since its levels aren't, so these numbers are only for information. The atoms then move, by 5.3 amu^½ Å in mass-weighted distance, and give 1.45 eV to phonons, so the emission peaks at 2.37 eV. Of that relaxation, 0.23 eV is the correction for the cell's size, mostly for the ions' polarisation beyond it. The motion and its forces are only those within the cell. By the forces that set off that motion, the phonons' mean energy is 52 meV, and so the Huang–Rhys factor is 28. That makes the band 0.65 eV wide at half its height in the cold, and 0.74 eV at 300 K. The two states' parabolas cross 0.97 eV up, which is the classical barrier to capture without light. Any error in HSE06's gap passes into these energies.", "At a charge of −2 at least one starting structure didn't settle, or rearranged the whole cell, and is left out. No run was made at a positive charge, since the search stops where PBEsol shows no level of the defect's own for more holes, so such a state isn't ruled out.", "The remaining notes are on the crystal's structure and ground state.", "The ground state's band edges weren't searched for again with spin–orbit coupling, so its gap with that may be too wide."], "on_the_method": {"known_error": "This sort of defect wasn't checked systematically, but donors' levels deeper than 0.1 eV were 0.4 eV from measured ones on average, and anion vacancies' 0.6 eV; formation energies were 0.5 eV off for Schottky and Frenkel pairs, nearly all in halides, and a like calculation of neutral oxygen vacancies was 0.8 eV off."}}, "run_times": {"this_property": ["Our DFT code, r²SCAN single point (56 atoms, 12 k-points): 9 s on 16 vCPUs (AMD EPYC).", "Our DFT code, HSE06 single point with band energies (56 atoms, 8 k-points, bands at 2 k-points): 4.8 min on 32 vCPUs (AMD EPYC).", "Our DFT code, r²SCAN single point with band energies (56 atoms, 24 k-points, bands at 4 k-points): 20 s on 16 vCPUs (AMD EPYC).", "Our DFT code, r²SCAN DFPT Γ-point phonons, permittivity and Born charges with their ground state (56 atoms, 12 k-points, further k-points of its own for the field's response): 9.4 min on 16 vCPUs (Intel Xeon).", "pydefect, finite-size charge corrections, 3 runs: 2 s each on 4 vCPUs (Intel Xeon), summing to 6 s.", "Its runs, timed or not, include those on the perfect crystal, and any on an element, but not those behind its hull of competing phases."]}}